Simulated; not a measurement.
{"formula": "HfZrPt4Zn2", "space_group": "P4/mmm", "property": "Bader charges", "method": {"name": "r²SCAN, with Bader's analysis of the density", "program": "our DFT code", "known_error": "In our tests on over 100 crystals, our DFT code's and VASP's mean charges of an element differed by 0.01 e in the median, and by about 0.3 e at most, in perchlorates, where our DFT code's match a calculation with all the electrons."}, "notes": ["A Bader charge is not an oxidation state: in a salt it's usually smaller, and in an alloy it also counts how the atoms share the space.", "Our own script averages the atoms' charges, and gives any maximum of the density on a bond between two like atoms of a non-metal or metalloid to those atoms.", "Electrons between the atoms, as in an electride, count as an atom's unless the density has a maximum there.", "The values leave out spin–orbit coupling."], "caution": "The crystal's structure or ground state is in some doubt; see the notes after the results.", "values": {"mean_charges_e": {"Hf": 1.87, "Zr": 1.8, "Pt": -1.08, "Zn": 0.32}, "mean_basin_volumes_Å3": {"Hf": 11.9, "Zr": 12.2, "Pt": 20.0, "Zn": 11.9}}, "structure": {"cell": {"a": 4.065, "c": 7.755}, "sites": [["Hf", "1a", 0, 0, 0], ["Zr", "1d", 0.5, 0.5, 0.5], ["Pt", "4i", 0, 0.5, 0.2471], ["Zn", "1b", 0, 0, 0.5], ["Zn", "1c", 0.5, 0.5, 0]], "relaxed_in": "r²SCAN", "starting_structure": "a calculated one from the Open Quantum Materials Database"}, "ground_state": {"method": "r²SCAN", "program": "our DFT code", "energy_above_hull_meV_per_atom": 25, "magnetic_order": "none"}, "notes_on_the_results": {"notes": ["The remaining notes are on the crystal's structure and ground state.", "The crystal's relaxation moved far from the starting structure.", "Spin–orbit coupling takes the ground state's density of states at the Fermi level from 0.12 to 0.06 per eV per atom."]}, "run_times": {"this_property": ["Our DFT code, r²SCAN single point with Bader charges (8 atoms, 720 k-points): 25 s on 4 vCPUs (AMD EPYC)."]}}